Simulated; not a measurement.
{"stack_from_the_bottom_up": "Cu(111) | about 12 B atoms per nm² | Cu(111)", "subject": "The electrical resistance and the adhesion of a join that holds foreign atoms, such as an etch, a precursor or the air leaves, as at the floor of a via in a chip's wiring.", "series": ["Conductors on both sides of about 12 B atoms per nm² (what changes is the conductor)", "B between two crystals of Cu(111) (what changes is its amount)", "About 12 foreign atoms per nm² between two crystals of Cu(111) (what changes is their element)"], "method": {"structure": "Plane-wave PAW r²SCAN in our DFT code, at 0 K, with a smooth cutoff centred on 450 eV and no spin–orbit coupling. The slab has 136 atoms and 66 Å², with vacuum beyond it and a dipole correction. Its crystals share one plane lattice, at which each bulk was relaxed along the normal. Each lead's outer planes keep that bulk's spacing, and the upper ones move as one block. The rest was relaxed with 12 k-points in the plane and 0.2 eV of Gaussian smearing, without spin.", "search": "The learned potentials PET-MAD-XS and PET-MAD proposed forms, in 3,195 relaxations and short anneals. Those varied each crystal's translation and twin, the foreign atoms' places, and the number of each lead's atoms at its face (by whole formula units), which come from or go to its bulk. The first, independent searches ended 0.08, 0.11, 0.12 and 0.21 J/m² over PET-MAD's lowest, and others went on from their forms, so a lower one may well exist. r²SCAN relaxed 12 forms, and the lowest that kept both leads' crystals whole is given. The faces, their orientation and the repeat were chosen, and the foreign atoms were kept at the join and from forming a gas's molecules, so their loss wasn't tried.", "resistance": "Landauer transmission at zero bias between two semi-infinite perfect crystals, from plane-wave PAW DFT in our DFT code, in r²SCAN, PBEsol and LAK (the meta-GGA of Lebeda, Aschebrock and Kümmel), all on one structure. The junction's potential comes from a slab of 256 atoms, with about 15 Å or more of each crystal, k-points that span 38 Å or more, a Gaussian smearing of 0.1 eV and no search for lower electronic states. Each crystal's potential comes from a bulk run of its own. The plane waves fade out smoothly around 450 eV in r²SCAN, 360 eV in PBEsol and 570 eV in LAK. The conductance per area, G, is averaged over the electrons' energies at 300 K, with the atoms at rest, and is summed over 74 inequivalent k-points in r²SCAN, on a fixed mesh of 12×12. With G₁ and G₂ the perfect crystals' ballistic conductances, the specific resistance is 1/G − (1/G₁ + 1/G₂)/2, a formula that takes the arriving electrons' directions to be randomised. 1 fΩ m² is 10⁻¹⁵ Ω m².", "adhesion": "The work of separation is the least that was found for a cut at the join, with the foreign atoms free to take any place on either face, so a fast crack may need more. The leads' atoms only relax after each such move, though that can rebuild a face. None comes from or goes to the bulk on parting, so the faces keep any vacancies of the join. The potentials relaxed 874 partings, and r²SCAN their best 4. Those came from two independent searches, whose works agreed within 0.01 J/m². They tried other places for the foreign atoms only in cuts that ran among them or within about a plane of the nearest, though then from any depth, and only relaxed the other cuts. Each half keeps the stack's plane lattice, and was shaken and relaxed by r²SCAN, with no other search for reconstructions. The energies are single points with 28 k-points and 0.15 eV of smearing, extrapolated to none, each with a search for lower electronic states, which tries other magnetic orders in r²SCAN only. PBEsol and RPBE use r²SCAN's structures, scaled evenly to their own mean volume of the two leads."}, "checks_and_errors": {"resistance": "This method missed its lab check. On sharp joins of 27 pairs of elemental metals, the main method differed from the resistances measured in cold, mostly sputtered multilayers by a factor of 1.8 on average, with 16 too high, and several off by over threefold. A magnet counted by a quarter of the sum of its two spins' resistances. Without the 4 pairs that mix most in those samples the mean factor was 1.6. Where two pairs' measurements differ by over 75%, it ordered them rightly 83% of the time. Through a layer of h-BN it was many orders of magnitude under the one measurement, whose transferred sheet may not have been in clean contact. We found no usable measurement for a conducting liner, a residue or a compound's join. As a second code, SIESTA with TBtrans repeated 88 of our smaller junctions in PBEsol, on the same structures and by the same formula. Of those, 53 had a liner or residue, and 81 were drawn at random. It gave no result on 2 more. It hadn't finished 2 more. Our DFT code's whole resistance differed from SIESTA's by a median 1.9%, and by at most 17%.", "adhesion": "Works of adhesion missed our lab check, on 12 similar pairs, nearly all with Cu. Clean cells at 0 K differed from the measurements, most of which were made hot, by 99% of their size on average (10 too high).", "our_tests_of_these_stacks": "In 12 stacks, longer leads with refined k-points moved the resistance by under 4%, but by 9% through graphene. In eight, denser k-points moved the work by under 1%. The structure is far less sure. Nearly tied forms have differed twofold in resistance. In ten such joins a repeat of 1.6 to 2 times the area, with nearly the same amount, changed the resistance by a median 11% and by up to 33%. It changed the work by a median 11% and by up to 43%, except that the weakest join's doubled. Those changes include any misses of the searches. In 12 drawn at random, a search of twice the effort from another seed ended over 0.01 J/m² lower twice and higher twice, by up to 0.09 J/m² (about 4% of a typical work). ", "limits": "A join with foreign atoms is in the lowest form that was found with the conductors' faces free to rearrange, and not as a process would leave it. Leads of one conductor are aligned or twinned, so their clean join has no ordinary grain boundary and little or no resistance, whereas two conductors' has its own. The repeat is too small for wide islands. Semilocal functionals can make an oxide or a halide conduct too well."}, "layers_in_r²SCAN": {"lower Cu": {"crystal": "fcc", "surface_cells": 12, "principal_strains_in_the_plane_percent": [0.0, 0.0], "strain_along_the_normal_percent": 0.0}, "B": {"atoms": {"B": 8}, "atoms_per_nm2": 12.0, "range_of_their_heights_A": 1.08}, "upper Cu": {"crystal": "fcc", "surface_cells": 12, "principal_strains_in_the_plane_percent": [0.0, 0.0], "strain_along_the_normal_percent": 0.0, "least_angle_between_its_closest_rows_and_those_of_the_crystal_below_deg": 0, "orientation": "the lower lead's"}, "the_conductor's_atoms_at_the_join_beyond_two_perfect_faces": 8}, "resistance": {"by_method": {"r²SCAN": {"specific_resistance_fOhm_m2": 0.468, "conductance_per_fOhm_m2": 0.733, "perfect_crystal's_ballistic_conductance_per_fOhm_m2": 1.12, "percent_of_channels_reflected": 34.3, "change_in_the_resistance_on_every_other_k_point_percent": 2.1}, "PBEsol": {"specific_resistance_fOhm_m2": 0.457, "conductance_per_fOhm_m2": 0.7388, "perfect_crystal's_ballistic_conductance_per_fOhm_m2": 1.11, "percent_of_channels_reflected": 33.7, "change_in_the_resistance_on_every_other_k_point_percent": 2.5}, "LAK": {"specific_resistance_fOhm_m2": 0.488, "conductance_per_fOhm_m2": 0.7229, "perfect_crystal's_ballistic_conductance_per_fOhm_m2": 1.12, "percent_of_channels_reflected": 35.3, "change_in_the_resistance_on_every_other_k_point_percent": 1.1}}, "range_across_methods_as_percent_of_their_mean": 6.7, "what_it_adds_to_a_via_of_10_by_10_nm_in_r²SCAN_ohm": 4.68}, "adhesion": {"the weakest cut": {"work_of_separation_J_m2": {"r²SCAN": 2.4, "PBEsol": 2.64, "RPBE": 1.69}, "B_atoms_on_each_half": {"lower": 0, "upper": 8}, "outer_layers_of_each_relaxed_half_ending_at_its_face": {"lower": "12 Cu / 12 Cu / 12 Cu", "upper": "12 Cu / 8 B + 8 Cu"}, "work_functions_of_the_parted_faces_in_r²SCAN_eV": {"lower half": 4.85, "upper half": 4.75}}}, "the_last_work_in_two_codes_by_r²SCAN_on_the_relaxation's_k_points_J_m2": {"VASP": 2.36, "our DFT code": 2.37}, "other_low_forms": [{"r²SCAN_energy_over_the_given_form_J_m2": 0.007, "r²SCAN_specific_resistance_fOhm_m2": 0.463}, {"r²SCAN_energy_over_the_given_form_J_m2": 0.011, "the_conductor's_atoms_at_the_join_beyond_two_perfect_faces": -4, "r²SCAN_specific_resistance_fOhm_m2": 0.463}], "bonds_and_charges_in_r²SCAN": {"B": {"its_atoms": {"B": {"atoms": 8, "mean_bader_charge_e": -0.22}}, "their_neighbours": {"B-B": {"shortest_A": 1.7, "within_2.02_A": {"for_each_atom": 2.8, "mean_A": 1.74}}, "B-Cu": {"shortest_A": 2.05, "within_2.59_A": {"for_each_atom": 5.6, "mean_A": 2.28}}}, "the_leads'_atoms_within_its_range_of_heights": {"Cu": {"atoms": 8, "mean_bader_charge_e": 0.09}}, "the_leads'_atoms_that_it_touches_beyond_that_range": {"Cu": {"atoms": 15, "mean_bader_charge_e": 0.06}}}, "the leads' deeper relaxed planes": {"lower Cu": {"Cu": {"atoms": 24, "mean_bader_charge_e": 0.0}}, "upper Cu": {"Cu": {"atoms": 24, "mean_bader_charge_e": 0.0}}}, "net_bader_charge_e_per_nm2": {"B": -2.7}}, "notes": ["From the bottom up, the repeat's layers of atoms around the B are 12 Cu / 12 Cu / 8 B + 8 Cu (over 1.1 Å) / 12 Cu / 12 Cu, with 2.1, 2.1, 2.1 and 2.1 Å between their mean heights. Those foreign atoms have 11 bonds to each other. The plane there that the fewest bonds between the leads' atoms cross has 64% as many as in the lower crystal, counting a bond as fading from 2.6 to 2.91 Å."], "structure": {"about": "The relaxed slab. Its first 24 atoms and its next 24 are perfect crystal, which the lower and the upper lead continue.", "cell_A": [[8.7585, 0.0, 0.0], [-4.3793, 7.5851, 0.0], [0.0, 0.0, 34.0]], "atoms_A": [["Cu", -2.92, 5.057, 8.564], ["Cu", 1.46, 0.0, 8.564], ["Cu", 1.46, 2.528, 8.564], ["Cu", 1.46, 5.057, 8.564], ["Cu", 5.839, 0.0, 8.564], ["Cu", 5.839, 2.528, 8.564], ["Cu", -0.73, 3.793, 8.564], ["Cu", -0.73, 6.321, 8.564], ["Cu", 3.649, 1.264, 8.564], ["Cu", 3.649, 3.793, 8.564], ["Cu", 3.649, 6.321, 8.564], ["Cu", -0.73, 1.264, 8.564], ["Cu", -3.649, 6.321, 6.5], ["Cu", 0.73, 1.264, 6.5], ["Cu", 0.73, 3.793, 6.5], ["Cu", 0.73, 6.321, 6.5], ["Cu", 5.109, 1.264, 6.5], ["Cu", 5.109, 3.793, 6.5], ["Cu", -1.46, 5.057, 6.5], ["Cu", 2.92, 0.0, 6.5], ["Cu", 2.92, 2.528, 6.5], ["Cu", 2.92, 5.057, 6.5], ["Cu", 7.299, 0.0, 6.5], ["Cu", -1.46, 2.528, 6.5], ["Cu", 0.691, 3.813, 25.145], ["Cu", 0.691, 6.341, 25.145], ["Cu", 5.071, 1.284, 25.145], ["Cu", 5.071, 3.813, 25.145], ["Cu", 5.071, 6.341, 25.145], ["Cu", 0.691, 1.284, 25.145], ["Cu", 2.881, 2.548, 25.145], ["Cu", 2.881, 5.077, 25.145], ["Cu", 7.26, 0.02, 25.145], ["Cu", 7.26, 2.548, 25.145], ["Cu", -1.498, 5.077, 25.145], ["Cu", 2.881, 0.02, 25.145], ["Cu", 1.421, 2.548, 27.209], ["Cu", 1.421, 5.077, 27.209], ["Cu", 5.8, 0.02, 27.209], ["Cu", 5.8, 2.548, 27.209], ["Cu", 5.8, 5.077, 27.209], ["Cu", 1.421, 0.02, 27.209], ["Cu", 3.611, 1.284, 27.209], ["Cu", 3.611, 3.813, 27.209], ["Cu", 3.611, 6.341, 27.209], ["Cu", 7.99, 1.284, 27.209], ["Cu", -0.768, 3.813, 27.209], ["Cu", -0.768, 6.341, 27.209], ["Cu", 8.014, 1.226, 14.82], ["Cu", -0.683, 3.761, 14.731], ["Cu", -0.754, 6.292, 14.813], ["Cu", 3.65, 1.261, 14.788], ["Cu", 3.671, 3.773, 14.746], ["Cu", 3.664, 6.289, 14.7], ["Cu", -2.963, 7.575, 14.758], ["Cu", 1.491, 2.513, 14.766], ["Cu", 1.499, 5.042, 14.756], ["Cu", 5.823, 0.01, 14.705], ["Cu", 5.858, 2.59, 14.69], ["Cu", -2.909, 5.082, 14.704], ["Cu", -1.442, 2.515, 12.679], ["Cu", -1.441, 5.049, 12.694], ["Cu", -1.452, 7.575, 12.722], ["Cu", 2.934, 2.516, 12.695], ["Cu", 2.928, 5.05, 12.672], ["Cu", 7.312, 0.002, 12.689], ["Cu", 0.733, 1.264, 12.71], ["Cu", 0.753, 3.787, 12.688], ["Cu", 0.731, 6.312, 12.688], ["Cu", 5.114, 1.269, 12.68], ["Cu", 5.112, 3.805, 12.653], ["Cu", -3.636, 6.327, 12.653], ["Cu", -2.181, 3.792, 10.619], ["Cu", -2.178, 6.32, 10.619], ["Cu", 2.196, 1.258, 10.635], ["Cu", 2.198, 3.785, 10.619], ["Cu", 2.193, 6.323, 10.624], ["Cu", 6.571, 1.263, 10.614], ["Cu", 0.007, 2.526, 10.625], ["Cu", 0.007, 5.053, 10.621], ["Cu", 4.381, -0.004, 10.627], ["Cu", 4.381, 2.525, 10.615], ["Cu", 4.383, 5.061, 10.607], ["Cu", 0.004, 0.005, 10.616], ["Cu", 2.854, 0.022, 19.075], ["Cu", 2.892, 2.5, 18.916], ["Cu", 2.88, 5.023, 18.933], ["Cu", 7.214, -0.001, 19.015], ["Cu", 7.236, 2.583, 18.86], ["Cu", -1.461, 5.116, 18.924], ["Cu", 0.69, 6.346, 18.934], ["Cu", 5.081, 3.861, 18.969], ["Cu", 5.062, 6.363, 18.828], ["Cu", 0.62, 1.28, 18.935], ["Cu", 0.723, 3.785, 18.945], ["Cu", -0.768, 6.339, 21.052], ["Cu", 3.589, 1.294, 21.096], ["Cu", 3.607, 3.796, 21.007], ["Cu", 3.609, 6.324, 20.994], ["Cu", 7.954, 1.299, 21.008], ["Cu", -0.772, 3.816, 20.989], ["Cu", 1.419, 5.073, 21.001], ["Cu", 5.788, 0.004, 21.077], ["Cu", 5.811, 2.588, 21.053], ["Cu", -2.956, 5.113, 20.989], ["Cu", 1.375, 0.02, 21.009], ["Cu", 1.413, 2.535, 20.999], ["Cu", -0.037, 5.073, 23.085], ["Cu", 4.333, 0.019, 23.116], ["Cu", 4.342, 2.557, 23.106], ["Cu", 4.34, 5.074, 23.07], ["Cu", 8.702, 0.022, 23.079], ["Cu", -0.047, 2.551, 23.072], ["Cu", 2.148, 3.808, 23.075], ["Cu", 2.153, 6.33, 23.092], ["Cu", 6.525, 1.289, 23.101], ["Cu", 6.535, 3.831, 23.084], ["Cu", -2.238, 6.348, 23.09], ["Cu", 2.127, 1.281, 23.098], ["B", -1.127, 6.666, 17.127], ["B", 4.526, 7.254, 16.631], ["B", 6.742, 2.024, 16.471], ["B", 7.674, 0.746, 17.098], ["B", 0.412, 7.004, 16.42], ["B", 4.11, 0.56, 17.501], ["B", -2.744, 6.424, 16.646], ["Cu", 4.601, 2.51, 16.87], ["Cu", -2.141, 4.065, 16.817], ["Cu", 2.294, 3.674, 16.833], ["Cu", 4.399, 5.025, 16.813], ["Cu", 5.087, 1.33, 19.128], ["Cu", 0.184, 4.975, 16.863], ["Cu", 2.129, 1.12, 16.87], ["Cu", 0.012, 2.558, 16.85], ["Cu", 2.369, 6.312, 16.829], ["B", 5.833, 0.642, 17.159]]}, "run_times": ["r²SCAN relaxation of a bulk crystal, in our DFT code (1 atoms): 5 s on 8 vCPUs (AMD EPYC).", "r²SCAN relaxation of the bulk crystals on their common plane lattice, in our DFT code (1 atoms): 6 s on 8 vCPUs (AMD EPYC).", "search for the stack's forms with the learned potentials PET-MAD-XS and PET-MAD, 10 runs (124 to 136 atoms): 1,510 to 6,118 s each on 16 vCPUs (AMD EPYC, Intel Xeon).", "r²SCAN relaxation of the stack, in our DFT code, 12 runs (123 to 137 atoms): 264 to 1,117 s each on 16 vCPUs (AMD EPYC, Intel Xeon).", "r²SCAN single point of a strained bulk crystal, in our DFT code (1 atoms): 15 s on 8 vCPUs (AMD EPYC).", "r²SCAN single point, in our DFT code, 3 runs (124 to 136 atoms): 806 to 1,276 s each on 32 vCPUs (AMD EPYC, Intel Xeon).", "search for the weakest cut with the learned potentials PET-MAD-XS and PET-MAD, 2 runs (136 atoms): 522 to 785 s each on 16 vCPUs (AMD EPYC).", "r²SCAN relaxation of one of the parted halves, in our DFT code, 8 runs (60 to 76 atoms): 54 to 287 s each on 16 vCPUs (AMD EPYC, AMD EPYC 9755, Intel Xeon).", "r²SCAN single point, in our DFT code, 2 runs (60 to 76 atoms): 609 to 1,858 s each on 16 vCPUs (AMD EPYC, Intel Xeon).", "PBEsol relaxation of a bulk crystal, in our DFT code (1 atoms): 5 s on 8 vCPUs (AMD EPYC).", "PBEsol single point, in our DFT code, 2 runs (60 to 76 atoms): 321 to 470 s each on 16 vCPUs (AMD EPYC, Intel Xeon).", "RPBE relaxation of a bulk crystal, in our DFT code (1 atoms): 5 s on 8 vCPUs (AMD EPYC).", "RPBE single point, in our DFT code, 2 runs (60 to 76 atoms): 451 to 499 s each on 16 vCPUs (Intel Xeon).", "PBEsol single point, in our DFT code (136 atoms): 29 s on one H100.", "RPBE single point, in our DFT code (136 atoms): 32 s on one H100.", "r²SCAN transmission in our DFT code, 2 runs (244 to 256 atoms): 2,807 to 3,579 s each on 32 vCPUs (AMD EPYC 9755, Intel Xeon).", "PBEsol transmission in our DFT code (256 atoms): 2,584 s on 32 vCPUs (Intel Xeon).", "LAK transmission in our DFT code, in which at least one calculation stopped for want of memory (256 atoms): 1,523 s on 32 vCPUs (Intel Xeon).", "LAK transmission in our DFT code (256 atoms): 2,945 s on 32 vCPUs (AMD EPYC).", "r²SCAN transmission in our DFT code (256 atoms): 110 s on one H100."]}